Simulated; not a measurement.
{"material": "amorphous InGaZnO₄", "defect": "Y in place of In", "method": "These results are calculated by density functional theory, in the hybrid HSE06 unless a key names another functional. The film is modelled by 6 periodic cells, with no surface, which were chosen from 8 for a low energy and a wide gap. First the learned potential PET-MAD-S 1.6 quenched them from the melt at about 60 K/ps, with springs to keep hot anions from pairing. r²SCAN then aged each by keeping whichever of over 100 local disturbances lowered it, and r²SCAN+rVV10 relaxed it to zero stress. Plain r²SCAN then relaxed its atoms once more. Each site is a random In atom of a cell. The film only relaxes about the defect, and isn't melted or annealed with it, so an impurity that was there during growth may be bonded otherwise. Our plane-wave PAW DFT code relaxed each charge at fixed volume and spin, first in r²SCAN (500 eV) from distorted starts and from the neighbouring charges' structures, and then in HSE06 (450 eV) from the best of those, at the k-point (¼, ¼, ¼), with Γ too for the band edges. Spin–orbit coupling and zero-point motion are left out. Charged cells have Kumagai and Oba's correction, and vertical levels that of Gake et al., both in our own code, with the film's dielectric constants from perturbation theory in r²SCAN, at Γ in one to three of its cells.", "known_error": "In our tests, mostly on vacancies, H and main-group guests in oxides and nitrides, a site's thermodynamic level in HSE06 moved by 0.05 eV in VASP at the same structures (root mean square), by 0.2 in a cell four times as large, and by 0.2 with 60% more starts, which moved a mean of six sites by 0.1. Most hardly moved, and a few by 1 eV or more. Those starts moved HSE06's vertical levels by 0.4 eV, and formation energies in both HSE06 and r²SCAN by 0.2, apart from two sites in Si₃N₄. Where we compared them, HSE06's gaps of such cells lay from about 1.5 eV under measured ones (SiO₂ and AlN) to about 1 over (Nb₂O₅), so whether a level near an edge is in a real film's gap isn't settled.", "check_against_measurements": "In HSE06, eleven vertical levels in amorphous oxides were 0.9 eV from measured absorption, photoemission and detrapping energies (root mean square), which misses our bar of 0.6, though an absorption also has the attraction that these leave out. The error in a change was 1.2 eV, against 2.1 for predicting none. HSE06's thermodynamic levels in two silicate glasses failed against redox potentials in melts: under 80% of pairs were in order, and changes were worse than predicting none. A melt compensates each charge and these cells don't, and the errors follow the defect's charge, by about 1 eV for each unit.", "definitions": "A level is the Fermi level at which two relaxed charges are equal in energy, whatever barrier lies between them. A vertical level keeps the atoms of its first charge, and has no attraction between electron and hole. Each method's edges are its own highest filled and lowest empty levels of the same cell with nothing added. They can be tail states, and they and the film's own traps can lie on the miscoordinated atoms that a fast quench leaves. U is the level at which a charge gains an electron less that at which it loses one. It is given only at sites where every carrier is on or beside the defect, and the spin on the Y changes in both steps with no bond between anions made or broken, so its mean needn't be the difference of the mean levels. A carrier counts as spread if under about half of it lies in a sphere of 15 atoms' volume. So small a cell can't hold a shallow, hydrogen-like state. A state with no unpaired electron is spin-restricted. Each method has its own state of each charge, which is the lowest that it found, except that one with a spread carrier has to be 0.7 eV lower to count, and one with a carrier trapped elsewhere 0.5 eV. Charges that weren't tried can be lower, as the film itself can trap further carriers. A bond is any contact within 0.45 Å of the covalent radii's sum that no third atom bridges at over 80°. Formation energies have the Fermi level at the method's own valence edge, and exchange atoms with hcp Y and tetragonal In. They leave out what the glass itself gained, where undoing the defect shows a gain. If the Y held all the change, its formal valence would be the charge plus 3. An atom's spin or share is that in its Voronoi cell.", "charges_tried": ["+1", "0", "−1"], "site": "3 of 6", "place_angstrom": [6.05, 9.75, 5.97], "bonds_of_the_In_that_was_there_in_r2scan": "O at 2.08, O at 2.14, O at 2.16, O at 2.16, O at 2.19, O at 2.37 Å", "the_host_cells_atoms_by_number_of_bonds_in_r2scan": {"Ga": {"4": 9, "5": 6}, "In": {"5": 5, "6": 10}, "O": {"3": 24, "4": 36}, "Zn": {"4": 10, "5": 5}}, "structure_before_relaxing_made_from_the_r2scan_host": {"lattice_angstrom": [[11.193, -0.262, -0.136], [-0.263, 10.803, -0.078], [-0.131, -0.079, 10.673]], "positions_angstrom": {"Ga1": [0.13, 7.38, 0.63], "Ga2": [2.57, 9.74, 6.59], "Ga3": [3.86, 1.04, 4.49], "Ga4": [5.54, 6.13, 0.78], "Ga5": [6.96, 1.76, 7.5], "Ga6": [9.32, 9.32, 11.38], "Ga7": [7.17, 3.53, 2.09], "Ga8": [4.3, 9.15, 3.38], "Ga9": [9.48, 0.46, 6.67], "Ga10": [1.56, 3.1, 3.45], "Ga11": [9.74, 8.74, 3.86], "Ga12": [3.21, 8.13, 0.65], "Ga13": [6.94, 7.1, 3.56], "Ga14": [5.36, 2.3, 10.32], "Ga15": [8.97, 8.47, 6.85], "In16": [2.09, 1.77, 6.79], "In17": [7.76, 2.2, 4.61], "In18": [4.68, 3.79, 7.03], "In19": [1.55, 6.71, 3.29], "In20": [4.29, 6.9, 5.77], "In21": [10.52, 3.91, 1.05], "In22": [4.56, 4.21, 3.6], "In23": [0.8, 10.43, 9.0], "In24": [10.08, 5.67, 8.34], "In25": [3.47, 1.12, 1.37], "In26": [7.38, 5.16, 6.05], "In27": [1.71, 4.87, 6.41], "In28": [4.36, 10.01, 8.98], "In29": [10.47, 2.58, 8.89], "O30": [6.67, 5.79, 10.16], "O31": [5.87, 8.57, 9.52], "O32": [6.16, 5.68, 4.44], "O33": [0.9, 1.2, 2.87], "O34": [2.98, 0.22, 8.07], "O35": [9.38, 7.53, 10.98], "O36": [10.04, 7.03, 6.79], "O37": [8.85, 4.21, 4.88], "O38": [2.71, 8.86, 9.72], "O39": [5.22, -0.16, 4.45], "O40": [5.42, 5.82, 7.2], "O41": [2.51, 4.77, 2.8], "O42": [8.6, 4.72, 1.95], "O43": [3.66, 4.84, 5.39], "O44": [9.15, 9.92, 8.02], "O45": [8.77, 7.16, 3.83], "O46": [5.62, 4.69, 1.85], "O47": [3.22, 7.77, 4.12], "O48": [0.42, 6.83, 9.6], "O49": [-0.2, 3.56, 3.12], "O50": [3.35, 2.34, 3.22], "O51": [8.77, 1.85, 7.92], "O52": [-0.13, 6.12, 1.99], "O53": [9.45, 4.27, 9.84], "O54": [0.45, 5.91, 4.91], "O55": [8.03, 5.49, 7.95], "O56": [7.86, 10.2, 0.2], "O57": [9.86, 1.55, 5.19], "O58": [4.2, 8.91, 6.79], "O59": [9.37, 9.59, 5.44], "O60": [5.9, 2.95, 8.68], "O61": [3.92, 3.08, 0.32], "O62": [7.15, 2.77, 0.35], "O63": [11.04, 4.04, 7.35], "O64": [5.83, 8.32, 4.36], "O65": [7.58, 0.6, 5.98], "O66": [0.3, 1.29, 7.91], "O67": [6.65, 3.17, 6.26], "O68": [9.58, 9.92, 2.47], "O69": [3.78, 6.37, 0.36], "O70": [10.19, 1.86, 0.18], "O71": [6.25, 0.13, 8.1], "O72": [2.97, 10.47, 2.74], "O73": [1.63, 8.0, 1.54], "O74": [8.46, 1.89, 2.61], "O75": [1.28, 3.08, 5.32], "O76": [-0.26, 9.97, 10.75], "O77": [1.03, 9.05, 7.35], "O78": [1.89, 1.07, 10.51], "O79": [2.33, 6.77, 6.89], "O80": [4.07, 2.02, 6.03], "O81": [2.71, 3.54, 7.93], "O82": [0.37, 8.59, 4.12], "O83": [4.63, 8.82, 1.57], "O84": [7.16, 8.22, 7.02], "O85": [6.14, 2.79, 3.45], "O86": [6.78, 7.31, 1.72], "O87": [5.08, 0.62, 0.07], "O88": [1.14, 3.99, 0.0], "O89": [2.34, 0.1, 5.33], "Zn90": [9.83, 5.36, 3.58], "Zn91": [2.28, 2.82, 9.67], "Zn92": [7.39, 9.79, 8.87], "Zn93": [10.49, 3.36, 5.53], "Zn94": [0.44, 1.03, 1.0], "Zn95": [2.74, 4.76, 0.84], "Zn96": [8.29, 6.26, 0.84], "Zn97": [6.44, 6.92, 8.48], "Zn98": [6.34, 9.05, 0.74], "Zn99": [7.48, 4.16, 9.4], "Zn100": [1.2, 10.24, 3.52], "Zn101": [8.39, 1.27, 0.77], "Zn102": [10.22, 1.29, 3.25], "Zn103": [0.48, 7.66, 5.94], "Zn104": [1.86, 7.53, 8.55], "Y105": [6.05, 9.75, 5.97]}}, "gap_in_hse06_ev": 2.7, "gap_in_r2scan_ev": 1.5, "levels": [{"charges": "+1/0", "above_valence_edge_in_hse06_ev": 0.16, "below_conduction_edge_in_hse06_ev": 2.54, "above_valence_edge_in_r2scan_ev": -0.07, "notes_on_hse06": ["Here the spin changes on the atoms beside the Y, and hardly on the Y itself."]}, {"charges": "0/−1", "above_valence_edge_in_hse06_ev": null, "below_conduction_edge_in_hse06_ev": null, "notes_on_hse06": ["Here there is no value, as a carrier is spread over the cell at charge −1."]}], "vertical_levels": [{"from_charge": "+1", "to_charge": "0", "above_valence_edge_in_hse06_ev": 1.65, "below_conduction_edge_in_hse06_ev": 1.05}], "states_in_hse06": [{"charge": "+1", "unpaired_electrons": 1, "carriers": "on or beside the defect", "lowest_of_the_charges_tried_at_fermi_levels": "below 0.16 eV", "formation_energy_in_r2scan_ev": -4.93, "correction_included_in_hse06_ev": 0.16, "bonds_of_the_added_Y": "O at 2.16, O at 2.22, O at 2.25, O at 2.26, O at 2.29, O at 2.39, O at 2.91 Å", "atoms_with_most_spin": [{"atom": "O64", "spin": 0.54, "from_the_added_atom_angstrom": 2.3, "bonds": "Ga at 1.86, Ga at 2.14, Y at 2.29 Å"}, {"atom": "O32", "spin": 0.41, "from_the_added_atom_angstrom": 4.0, "bonds": "Ga at 1.84, In at 2.13 Å"}], "other_minima": [{"uncorrected_energy_over_this_in_hse06_ev": -0.41, "unpaired_electrons": 1, "carriers": "some trapped elsewhere in the film"}, {"uncorrected_energy_over_this_in_hse06_ev": -0.11, "unpaired_electrons": 1, "carriers": "some trapped elsewhere in the film"}], "unpaired_electrons_tried_in_either_method": [1], "starts": {"HSE06": 3, "r²SCAN": 14}, "largest_force_ev_per_angstrom": 0.031, "relaxed_positions_of_atoms_that_moved_over_0.15_angstrom": {"Ga8": [4.15, 9.11, 3.3], "Ga9": [9.3, 0.47, 6.59], "Ga13": [7.06, 7.09, 3.38], "In17": [7.76, 2.41, 4.65], "In26": [7.37, 5.36, 6.12], "O32": [6.14, 5.95, 4.49], "O39": [5.21, -0.3, 4.35], "O44": [9.03, 9.93, 7.89], "O46": [5.62, 4.82, 1.95], "O59": [9.0, 9.57, 5.35], "O64": [5.87, 8.24, 4.22], "O65": [7.47, 0.79, 5.92], "O66": [0.47, 1.38, 8.06], "O67": [6.67, 3.33, 6.3], "O84": [7.18, 7.91, 6.86], "Zn92": [7.43, 9.94, 8.96]}}, {"charge": "0", "unpaired_electrons": 0, "lowest_of_the_charges_tried_at_fermi_levels": "above 0.16 eV", "formation_energy_in_r2scan_ev": -5.0, "bonds_of_the_added_Y": "O at 2.16, O at 2.17, O at 2.21, O at 2.28, O at 2.29, O at 2.48, O at 2.94 Å", "unpaired_electrons_tried_in_either_method": [0], "starts": {"HSE06": 1, "r²SCAN": 8}, "largest_force_ev_per_angstrom": 0.035, "relaxed_positions_of_atoms_that_moved_over_0.15_angstrom": {"Ga9": [9.3, 0.46, 6.58], "In17": [7.76, 2.39, 4.63], "In26": [7.34, 5.32, 6.07], "O44": [9.01, 9.91, 7.88], "O59": [9.04, 9.56, 5.34], "O64": [5.93, 8.48, 4.08], "O65": [7.49, 0.78, 5.91], "O66": [0.45, 1.37, 8.08], "O72": [2.89, 10.37, 2.62], "O84": [7.16, 7.89, 6.8], "Zn92": [7.41, 9.95, 8.94], "Y105": [6.15, 9.72, 5.85]}}, {"charge": "−1", "unpaired_electrons": 1, "carriers": "some spread over the cell", "bonds_of_the_added_Y": "O at 2.15, O at 2.17, O at 2.21, O at 2.27, O at 2.28, O at 2.47, O at 2.96 Å", "atoms_with_most_spin": [{"atom": "In29", "spin": 0.03, "from_the_added_atom_angstrom": 6.2, "bonds": "O at 2.08, O at 2.13, O at 2.17, O at 2.19, O at 2.23 Å"}], "unpaired_electrons_tried_in_either_method": [1], "starts": {"HSE06": 2, "r²SCAN": 9}, "largest_force_ev_per_angstrom": 0.016, "relaxed_positions_of_atoms_that_moved_over_0.15_angstrom": {"In17": [7.77, 2.38, 4.64], "In26": [7.34, 5.32, 6.06], "O32": [6.07, 5.83, 4.48], "O44": [9.01, 9.9, 7.89], "O59": [9.07, 9.57, 5.35], "O64": [5.98, 8.53, 4.04], "O65": [7.51, 0.77, 5.93], "O72": [2.9, 10.35, 2.61], "O84": [7.16, 7.89, 6.78], "Zn92": [7.41, 9.95, 8.95], "Y105": [6.15, 9.72, 5.85]}}]}